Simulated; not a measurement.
{"formula": "NbO2", "space_group": "I4_1/a", "property": "refractive index and optical absorption", "method": {"name": "r²SCAN by independent particles, moved to HSE06's gap, without excitons, local fields, phonons or spin–orbit coupling", "program": "dft", "known_error": "In our tests on 54 crystals with direct gaps over 1.2 eV, it missed the refractive index measured below the gap by 3% on average, while Abbe numbers were about a quarter too high, and absorption near the edge was often only half the measured."}, "notes": ["The onsets share the error of HSE06's gap. In our tests on 150 semiconductors to which it gave 1 to 4 eV, HSE06 missed the measured gap by 0.3 eV on average, and was up to about 1 eV too narrow in ionic ones.", "Coordinates of k are in the reciprocal axes of the conventional cell.", "The remaining notes are on the crystal's structure and ground state.", "A crystal with this formula and space group has been made, but this one began from another, predicted structure, and needn't have the same arrangement of atoms."], "values": {"refractive_index_at_long_wavelengths": 3.04, "electronic_permittivity": 9.25, "refractive_index_at_589_nm": 3.52, "refractive_index_at_589_nm_by_polarisation": {"across c": 3.49, "along c": 3.67}, "birefringence_at_long_wavelengths": 0.276, "birefringence_at_589_nm": 0.18, "abbe_number": null, "onset_of_direct_absorption_at_1_per_μm_eV": 1.6, "onset_above_band_gap_eV": 0.32, "onset_of_direct_absorption_at_10_per_μm_eV": 1.69, "direct_absorption_at_589_nm_per_μm": 37, "efficiency_of_an_ideal_solar_cell_0.5_μm_thick_by_direct_absorption_percent": 23.2}, "measured": ["Measured on NbO2 (low-temperature phase (distorted rutile), I41/a): electronic permittivity 7.2 (in the basal plane, 298 K, IR reflectance oscillator fit)."], "structure": {"origin_choice": 2, "cell": {"a": 9.688, "c": 5.991}, "sites": [["Nb", "16f", 0.0115, 0.0078, 0.2767], ["O", "16f", 0.1027, 0.4012, 0.0078], ["O", "16f", 0.1094, 0.3851, 0.4868]], "relaxed_in": "r²SCAN", "starting_structure": "a calculated one from the Open Quantum Materials Database"}, "ground_state": {"method": "r²SCAN", "program": "dft", "energy_above_hull_meV_per_atom": 0, "magnetic_order": "none"}, "notes_on_the_results": {"notes": ["Every transition is moved up by 0.77 eV, which makes the least direct gap 1.57 eV, as in HSE06. The band gap in HSE06 is 1.28 eV, and without phonons nothing is absorbed between the two.", "The transition across r²SCAN's least direct gap, at a point near k = (0, 0, 0.17), is forbidden or nearly so: its Kane energy 2|p|²/m is under 0.01 eV. The first transition at that point whose mean Kane energy is 1 eV or more lies 2.88 eV higher.", "The polarisations' onsets lie close together: their spread, from where one reaches 1 per μm to where all do, is 0.01 eV.", "Up to 9 eV, the mean ε₂, smoothed, has peaks of 11 at 2.1 eV, 6.5 at 4.4 eV and 6.7 at 6.8 eV.", "Light of 589 nm lies above the direct gap, so the index there is the real part of a complex one, which we haven't tested and which can change fast with the wavelength. The mean index doesn't rise from 656 nm to 486, where it is 4.15 and 2.00, so it has no Abbe number.", "Sunlight (AM1.5G) offers 36.3 mA/cm² above the band gap of 1.28 eV, of which a film 500 nm thick on a mirror, with no reflection at its front, absorbs 25.9 by direct transitions. With only the radiative loss of a perfect absorber with that gap, a film's efficiency would be 23.2%.", "The remaining notes are on the crystal's structure and ground state.", "At its size, the gap in r²SCAN is typically 20 to 40% too narrow, by our tests, and can be under half the real one."]}, "run_times": {"this_property": ["HSE06 single point with band energies (24 atoms, 81 k-points, bands at 5 k-points): 60 s on 16 vCPUs (AMD EPYC).", "r²SCAN single point with independent-particle optics, 2 runs (24 atoms, 108 k-points): 25 s (1 k-point for the optics, 70 empty bands) and 16 min (105 empty bands) on 4 vCPUs (AMD EPYC).", "Together these used 81 vCPU-minutes."]}}